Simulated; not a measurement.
{"formula": "HgIn2Te4", "space_group": "I-42m", "property": "the elastic constants, and the bulk, shear and Young's moduli", "method": {"name": "small strains, starting from the crystal as relaxed in vdW-DF-cx", "program": "VASP 6.6.1", "run_in": "vdW-DF-cx", "as_run": ["VASP strained the relaxed crystal, in vdW-DF-cx."], "in_general": "The cell is strained slightly along each independent direction, its atoms are relaxed, and the elastic constants are read from the stresses, in the ground state's own method and magnetic order. The moduli are Hill's means for a dense polycrystal at 0 K. They say how a perfect crystal gives at first, and nothing of when it yields or breaks. Our DFT code, VASP or ABINIT gives the forces and stresses, and our own scripts fit the constants to them. Outside our DFT code they also relax the atoms, and they correct VASP's stress for its cutoff.", "caveats": ["Two orderings of Hg and In have been reported. This is the one in I-42m, and the one in I-4 is calculated apart."]}, "notes": ["VASP strained the relaxed crystal, in vdW-DF-cx."], "structure": {"cell": {"a": 6.212, "c": 12.501}, "sites": [["Hg", "2a", 0, 0, 0], ["In", "4d", 0, 0.5, 0.25], ["Te", "8i", 0.2841, 0.2841, 0.11]], "relaxed_in": "vdW-DF-cx", "starting_structure": "a guess, made by ordering Hg and In as in a defect stannite, in the cell of an entry of the Crystallography Open Database"}, "values": {"bulk_modulus_in_GPa": 29, "shear_modulus_in_GPa": 14, "Young's_modulus_in_GPa": 37}, "notes_on_the_results": {"notes": ["Elastic constants in GPa (atoms relaxed under strains of about 1%, x along a and y in the plane of a and b): C₁₁ = 41.8, C₁₂ = 26.8, C₁₃ = 22.0, C₃₃ = 38.8, C₄₄ = 19.0, C₆₆ = 24.2.", "A polycrystal, by Hill's mean: bulk modulus 29.2 GPa, shear modulus 14.4 GPa, Young's modulus 37.2 GPa, Poisson's ratio 0.29."]}, "run_times": {"this_calculation": ["The learned potential PET-OMat, finite-difference Hessian to precondition DFT's relaxation, 4 runs (7 atoms): 10 to 12 s each on 4 vCPUs (AMD EPYC), summing to 44 s.", "VASP, vdW-DF-cx relaxation in a fixed cell for the elastic constants, 4 runs (7 atoms, 11×11×11 k-mesh): from 11 min to 27 min (both of those: 3 steps) on 16 vCPUs, summing to 70 min.", "Together these used 19 vCPU-hours."]}}